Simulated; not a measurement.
{"material": "amorphous C₆₂H₃₈ at 2.110 g/cm³", "family": "covalent amorphous films", "design": {"base": "C", "second": "H", "second_percent": 38, "third": null, "third_percent": 0, "fourth": null, "fourth_percent": 0, "packing": 82}, "nominal_atomic_percent": {"C": 62.0, "H": 38.0}, "method": "One cell of this glass, which learned potentials quenched from the melt and DFT then relaxed. One cell's values scatter about the glass's. Springs hindered gas molecules from forming while it was hot, and where there is Si they also hinder any O from bonding to C or H. The density is an input. So fast a quench leaves far more dangling bonds than a real film has, and the composition may really crystallise or unmix. VASP then calculated the cells in r²SCAN+rVV10 at one k-point, without spin. A cell counts as relaxed if no force is over 0.15 eV/Å. A learned potential proposes how the ions follow a strain or a field, and directions in which it slides are pinned. That can leave one cell's modulus a fifth too high. The moduli are Voigt's averages, an upper bound. Neighbours are counted within 0.4 Å of the sum of their covalent radii but not across four-membered rings, and their means are over the atoms other than hydrogen. The mean bond length averages each kind of bond's median, and leaves out bonds to hydrogen. The formation energy is from the elements' crystals and molecules, whose runs had their own cutoff and k-meshes, with no correction. The electrons' responses are plain r²SCAN's. The spectrum is of independent electrons on a finer mesh, with the empty bands raised by HSE06's shift. The index is at 633 nm, from ε∞ in a finite field, with that spectrum's dispersion. A defect's absorption can pull a cell's index below √ε∞.", "check_against_measurements": {"summary": "Against measurements on deposited films, at their measured densities, this method's mean error, and its root-mean-square error in a change, were: Young's modulus 15% high and 31% (9 cases, and 4 with no value); index 31% high and 76% (10 cases, and 7 with no value); dielectric constant κ 4% low and 23% (13 cases, and 1 with no value). Over amorphous materials of all sorts, they were 1% high and 2% for 50 bond lengths, and 1% high and 13% for 53 coordination numbers. The index did no better than predicting no change. No formation energy or thermal conductivity was compared.", "properties": {"Young's modulus": {"bar": "missed, with an error in a change of 31%, against a bar of 22% and 143% for predicting no change", "least_change_taken_as_resolved": "37%"}, "dielectric constant κ": {"bar": "missed, with an error in a change of 23%, against a bar of 15% and 40% for predicting no change", "least_change_taken_as_resolved": "27%"}, "mean bond length": {"bar": "missed, with an error in a change of 2.7% among films, against a bar of 2% and 22% for predicting no change", "least_change_taken_as_resolved": "4%"}, "mean coordination number": {"bar": "missed, with an error in a change of 13% (15% among films), against a bar of 10% and 69% for predicting no change", "least_change_taken_as_resolved": "17%"}}, "failed": {"refractive index": "an error in a change of 76%, against a bar of 3.5% and 18% for predicting no change"}}, "atoms_in_the_cell": {"C": 85, "H": 52}, "density_g_per_cm3": 2.11, "youngs_modulus_gpa": 213.135, "mean_coordination": 3.482, "mean_bond_length_angstrom": 1.487, "formation_energy_ev_per_atom": 0.203, "pressure_gpa": 11.479, "bulk_modulus_gpa": 159.053, "shear_modulus_gpa": 83.473, "failures": [], "structure_from_the_learned_potential": {"cubic_cell_side_angstrom": 9.453, "positions_angstrom": {"C": [[0.93, 3.071, 5.633], [3.708, 4.473, 0.748], [7.988, 7.749, 2.386], [4.377, 3.22, 5.196], [0.894, 4.994, 4.532], [7.049, 5.077, 2.058], [1.284, 4.704, 9.234], [3.743, 4.628, 3.287], [8.377, 2.613, 1.972], [2.912, 8.207, 1.244], [0.898, 0.481, 8.786], [2.306, 6.223, 6.583], [9.357, 0.363, 2.141], [5.873, 5.058, 8.987], [6.9, 8.463, 8.742], [7.082, 1.924, 2.051], [5.532, 6.461, 8.634], [5.151, 4.457, 0.632], [0.533, 7.124, 0.9], [6.891, 4.5, 8.234], [7.744, 5.205, 7.323], [8.858, 0.142, 5.758], [0.697, 9.145, 5.414], [6.963, 5.769, 3.388], [5.076, 0.438, 4.99], [5.372, 4.232, 5.711], [9.452, 1.697, 1.498], [1.867, 1.195, 7.897], [4.624, 0.63, 1.732], [2.616, 0.451, 4.06], [4.576, 7.452, 6.181], [5.814, 9.447, 1.323], [7.591, 6.596, 7.34], [6.741, 7.118, 8.236], [2.616, 6.331, 9.212], [1.381, 5.903, 3.411], [5.795, 8.513, 0.301], [7.235, 2.247, 7.189], [3.98, 2.254, 6.289], [1.979, 4.123, 5.271], [1.407, 5.911, 0.689], [8.826, 4.74, 6.522], [8.059, 5.611, 1.282], [8.353, 7.489, 6.581], [5.915, 2.683, 2.038], [1.487, 0.698, 4.81], [1.488, 8.103, 1.551], [3.404, 8.187, 5.631], [8.157, 9.188, 2.139], [2.491, 4.847, 6.528], [3.07, 4.615, 1.971], [2.363, 0.584, 2.565], [3.401, 9.407, 1.765], [2.103, 6.944, 7.878], [7.015, 0.547, 1.844], [1.69, 5.18, 2.057], [2.859, 4.815, 8.986], [3.016, 1.869, 8.594], [8.033, 8.854, 6.562], [3.854, 6.11, 3.6], [6.805, 9.232, 7.332], [0.061, 5.6, 5.649], [2.295, 7.171, 5.362], [6.208, 1.172, 7.266], [0.602, 1.905, 4.73], [3.565, 7.291, 0.416], [4.881, 7.439, 0.068], [7.046, 7.239, 3.216], [0.963, 7.807, 5.431], [1.155, 9.208, 2.247], [4.702, 1.986, 2.019], [3.797, 9.114, 4.51], [4.927, 1.063, 6.373], [7.244, 3.098, 8.417], [6.04, 4.087, 1.681], [3.161, 3.693, 4.384], [9.241, 3.395, 6.326], [3.043, 4.203, 7.649], [8.634, 1.471, 5.192], [8.701, 6.814, 1.586], [2.52, 6.717, 3.917], [3.714, 2.878, 7.66], [9.384, 1.44, 9.441], [9.375, 6.977, 5.794], [8.232, 2.372, 6.302]], "H": [[2.235, 1.628, 2.303], [5.319, 4.32, 6.782], [0.214, 4.297, 4.03], [3.041, 1.819, 5.963], [2.266, 0.493, 7.182], [8.401, 5.101, 0.396], [2.692, 2.372, 0.051], [0.943, 3.781, 0.229], [0.945, 4.375, 2.049], [5.761, 1.305, 8.252], [1.475, 9.37, 0.042], [6.372, 7.897, 3.744], [5.247, 5.225, 5.335], [8.258, 3.151, 8.782], [3.74, 1.12, 8.921], [5.352, 1.156, 4.23], [3.788, 2.535, 2.106], [0.273, 7.546, 9.373], [0.64, 2.311, 3.719], [2.462, 7.66, 3.402], [6.05, 8.644, 6.852], [4.286, 6.582, 2.714], [8.292, 3.421, 1.262], [8.366, 1.157, 9.205], [3.033, 8.83, 6.416], [0.34, 9.217, 8.187], [7.878, 8.659, 9.181], [4.337, 6.407, 6.303], [2.459, 7.965, 7.829], [4.865, 6.257, 7.8], [4.388, 0.339, 6.985], [7.812, 5.444, 4.011], [5.494, 7.497, 5.603], [0.534, 6.563, 3.227], [4.16, 8.55, 3.653], [6.091, 5.477, 3.928], [4.757, 4.272, 3.146], [4.672, 3.084, 8.151], [6.641, 2.642, 9.189], [1.013, 7.062, 7.934], [8.634, 3.11, 2.91], [2.828, 2.804, 3.849], [4.546, 6.303, 4.396], [5.902, 9.185, 4.991], [6.382, 3.92, 5.469], [0.946, 2.185, 1.687], [4.925, 2.663, 4.448], [0.778, 4.879, 8.293], [4.747, 7.847, 7.165], [0.103, 2.384, 8.941], [1.334, 1.935, 7.309], [7.903, 1.422, 4.376]]}}, "structure_relaxed_by_dft": {"cubic_cell_side_angstrom": 9.453, "positions_angstrom": {"C": [[0.929, 3.06, 5.582], [3.7, 4.47, 0.741], [7.986, 7.763, 2.431], [4.406, 3.176, 5.172], [0.955, 5.016, 4.576], [7.036, 5.097, 1.996], [1.304, 4.648, 9.273], [3.764, 4.632, 3.298], [8.379, 2.631, 1.973], [2.919, 8.224, 1.202], [0.891, 0.485, 8.742], [1.907, 6.091, 6.529], [9.357, 0.376, 2.126], [5.897, 5.061, 8.972], [6.928, 8.484, 8.723], [7.073, 1.95, 2.076], [5.576, 6.454, 8.631], [5.147, 4.461, 0.616], [0.538, 7.126, 0.94], [6.906, 4.493, 8.234], [7.81, 5.206, 7.302], [8.82, 0.187, 5.704], [0.671, 9.21, 5.382], [6.965, 5.738, 3.362], [5.062, 0.385, 5.012], [5.435, 4.182, 5.661], [9.448, 1.712, 1.466], [1.88, 1.214, 7.884], [4.638, 0.662, 1.707], [2.609, 0.477, 4.026], [4.461, 7.416, 6.282], [5.825, 0.022, 1.31], [7.621, 6.606, 7.319], [6.793, 7.119, 8.226], [2.575, 6.32, 9.178], [1.399, 5.909, 3.427], [5.815, 8.51, 0.289], [7.248, 2.257, 7.188], [3.991, 2.237, 6.284], [2.019, 4.067, 5.239], [1.404, 5.902, 0.707], [8.972, 4.755, 6.666], [8.045, 5.659, 1.226], [8.354, 7.517, 6.536], [5.91, 2.708, 2.084], [1.447, 0.733, 4.722], [1.498, 8.108, 1.562], [3.34, 8.177, 5.67], [8.155, 9.197, 2.14], [2.533, 4.767, 6.519], [3.084, 4.61, 1.975], [2.379, 0.616, 2.527], [3.413, 9.42, 1.722], [1.893, 6.871, 7.87], [7.009, 0.558, 1.856], [1.702, 5.186, 2.079], [2.841, 4.811, 8.978], [3.049, 1.855, 8.585], [8.006, 8.875, 6.506], [3.857, 6.114, 3.633], [6.795, 9.237, 7.327], [0.453, 5.7, 5.921], [2.245, 7.196, 5.347], [6.204, 1.18, 7.269], [0.555, 1.952, 4.64], [3.549, 7.309, 0.341], [4.891, 7.45, 0.04], [7.058, 7.229, 3.259], [0.937, 7.879, 5.397], [1.165, 9.24, 2.219], [4.698, 1.988, 2.088], [3.766, 9.089, 4.532], [4.926, 1.047, 6.377], [7.278, 3.101, 8.425], [6.036, 4.067, 1.629], [3.196, 3.649, 4.355], [9.279, 3.409, 6.346], [3.096, 4.202, 7.613], [8.59, 1.526, 5.144], [8.699, 6.831, 1.606], [2.519, 6.742, 3.927], [3.755, 2.858, 7.656], [9.383, 1.453, 9.412], [9.395, 7.043, 5.798], [8.232, 2.414, 6.287]], "H": [[2.268, 1.657, 2.227], [5.516, 4.133, 6.736], [0.131, 4.426, 4.169], [3.043, 1.81, 5.962], [2.261, 0.526, 7.142], [8.416, 5.168, 0.339], [2.741, 2.352, 0.056], [0.998, 3.734, 0.318], [0.963, 4.371, 2.096], [5.757, 1.318, 8.258], [1.438, 9.325, 9.432], [6.39, 7.852, 3.839], [5.211, 5.212, 5.445], [8.301, 3.176, 8.767], [3.761, 1.084, 8.895], [5.393, 1.061, 4.229], [3.781, 2.521, 2.211], [0.256, 7.576, 9.427], [0.582, 2.388, 3.642], [2.486, 7.672, 3.387], [6.034, 8.636, 6.862], [4.308, 6.597, 2.755], [8.273, 3.459, 1.287], [8.364, 1.16, 9.174], [2.952, 8.843, 6.432], [0.315, 9.265, 8.105], [7.914, 8.68, 9.151], [4.15, 6.388, 6.425], [2.287, 7.872, 7.723], [4.946, 6.252, 7.771], [4.388, 0.33, 7.004], [7.813, 5.367, 3.976], [5.395, 7.384, 5.725], [0.526, 6.546, 3.246], [4.145, 8.495, 3.7], [6.083, 5.44, 3.893], [4.78, 4.287, 3.171], [4.728, 3.053, 8.121], [6.697, 2.631, 9.213], [0.837, 7.039, 8.072], [8.65, 3.105, 2.921], [2.87, 2.766, 3.801], [4.553, 6.293, 4.432], [5.848, 9.084, 5.048], [6.425, 3.957, 5.268], [0.945, 2.198, 1.663], [4.934, 2.583, 4.435], [0.746, 4.759, 8.354], [4.638, 7.856, 7.249], [0.114, 2.395, 8.906], [1.355, 1.977, 7.315], [7.832, 1.502, 4.35]]}}, "run_times": ["melt and quenches on learned NEPs in LAMMPS, and an anneal on PET-MAD-S 1.6, 6 runs (136 to 137 atoms): 8,337 to 12,046 s each on 4 vCPUs (AMD EPYC).", "r²SCAN+rVV10 relaxation in VASP, 6 runs (136 to 137 atoms): 287 to 2,231 s each on 16 vCPUs (AMD EPYC, Intel Xeon).", "r²SCAN response to a field in VASP, with no result, 3 runs: 66 to 5,298 s each on 16 vCPUs (AMD EPYC).", "r²SCAN+rVV10 elastic constants in VASP, 6 runs (136 to 137 atoms): 606 to 1,582 s each on 16 vCPUs (AMD EPYC).", "HSE06 levels in VASP, 4 runs (136 to 137 atoms): 56 to 141 s each on 16 vCPUs (AMD EPYC, Intel Xeon).", "r²SCAN optical spectrum in VASP, 4 runs (136 to 137 atoms): 307 to 1,002 s each on 16 vCPUs (AMD EPYC).", "r²SCAN response to a field in VASP (137 atoms): 1,262 s on 16 vCPUs (AMD EPYC).", "r²SCAN+rVV10 force constants in VASP (137 atoms): 1,347 s on 16 vCPUs (AMD EPYC)."]}